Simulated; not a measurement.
{"fragment": "F2", "formula": "F2", "face": "CoAl(110)", "about": "Part of a network of reactions for the thermal atomic layer deposition of CoAl on itself. The slab was cut from the crystal at rev-vdW-DF2's lattice (a = 2.839 Å), and is 6.2 Å thick, with its lowest 50% of atoms held and Al and Co outermost. It's the face that NiAl and RhAl have lowest in rev-vdW-DF2, and its surface energy is 5% above that of CoAl's own lowest, (210), at the middle of the film's range of chemical potentials. In rev-vdW-DF2's tests of this slab with Cl, CO and an adatom, a finer k-mesh than the energies' moved an energy of adsorption by up to 0.02 eV (0.8%), a wider cell (where the site was the same) by 0.006 eV (0.3%), and more held layers by 0.04 eV (1.9%), where the percentages are of those energies' mean size. The clean slab has no moment in rev-vdW-DF2, but r²SCAN+rVV10 has a magnetic state that is 41 meV an atom lower, which isn't used.", "method": "Plane-wave PAW DFT. rev-vdW-DF2 made the structures and vibrations, from starts that learned potentials proposed, and r²SCAN+rVV10, optB88-vdW and RPBE are single points on those structures. optB88-vdW is close kin to rev-vdW-DF2, so their agreement shows little, and RPBE has no dispersion, so it binds large fragments too weakly. A star marks what is adsorbed. Each fragment is alone in its cell on a clean face, where a film that grows is crowded and rough. Energies are electronic, with no zero-point energy unless they say so. The slab is Al32Co32, with its lowest 32 atoms held, in a cell of 0.91 nm² by 22.5 Å, with a dipole correction. Its k-mesh is 2×2 shifted for structures and 3×3 shifted for energies, which are extrapolated from a Gaussian smearing of 0.2 eV. Each energy had a search for lower electronic states. rev-vdW-DF2's also tested for a magnet, and the other methods have spin only where it found one. Free molecules and solids were relaxed in rev-vdW-DF2 too, in cells and meshes of their own, and each method has one cutoff for them and the slab. Atoms count as bonded within 1.22 times the sum of their covalent radii plus 0.1 Å, and hollows of different stacking aren't told apart. Wavenumbers are with the slab held still, so by the reduced mass the stretch of a bond to one of its atoms is too low, by up to about half where that atom is much the lighter.", "search": "The learned potential PET-MAD relaxed 40 starts, which were made by docking it at random sites. Another learned potential relaxed 48 more starts. DFT relaxed 2 of the proposed structures.", "known_errors": ["Against 9 binding energies of H, O and small molecules on Ru, Rh and Ir, derived from measurements, the mean absolute error was 0.33 eV (29% of the mean size) in rev-vdW-DF2, 0.49 (43%) in r²SCAN+rVV10, 0.33 (29%) in optB88-vdW and 0.29 (25%) in RPBE. In rev-vdW-DF2, all of them were too strong. RPBE's error is mostly that of NH₃ and two alkanes, which it binds too weakly or not at all. In rev-vdW-DF2, 7 differences between them of over 0.2 eV (0.61 on average) were 25% off, and 100% had the right sign. So rev-vdW-DF2 missed our pass mark (0.2 eV and 25%, with differences under 50% off and 85% right in sign). Trends between faces are barely tested. No measured case had a halogen, a precursor or a large ligand, or was on Mo or a compound.", "A random 75 early fragments were searched again, about three times as hard and from another seed. In rev-vdW-DF2 that found a state over 0.1 eV lower (3% of a mean formation energy) in 6 of them, by at most 0.8 eV. The larger ones among them had had about 50 to 65 starts on PET-MAD, where later ones have 112."], "first_starts_that_became_something_else_on_PET-MAD": {"2 F*": 40}, "outcome": "No minimum was found in which it stays whole. In rev-vdW-DF2 the lowest of its starts relaxed to 2 F*.", "run_times": ["a search for a fragment's poses with the learned potential PET-MAD (66 atoms): 110 s on 16 vCPUs (AMD EPYC).", "relaxations with a learned potential, and not DFT (66 atoms): 6 s on one shared H100.", "rev-vdW-DF2 relaxation of a slab, 3 runs (64 to 66 atoms): 17 to 133 s each on 16 vCPUs (AMD EPYC).", "rev-vdW-DF2 single point on a slab, with a search for lower electronic states, 2 runs (64 atoms): 11 to 186 s each on 16 vCPUs (AMD EPYC).", "r²SCAN+rVV10 single point on a slab, with a search for lower electronic states (64 atoms): 62 s on 16 vCPUs (AMD EPYC).", "optB88-vdW single point on a slab, with a search for lower electronic states (64 atoms): 23 s on 16 vCPUs (AMD EPYC).", "RPBE single point on a slab, with a search for lower electronic states (64 atoms): 15 s on 16 vCPUs (AMD EPYC)."]}